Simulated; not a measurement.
{"series": "Knocking atoms off bare TiN(100), then modified (N replaced by O: 4 in the cell, or 5.6 per nm²), along the normal", "what_changes": "the kicked atoms", "about": "These values are gathered from the members' own records, and the series may have further members that aren't given here. A pair of members is compared in the methods that have both. The methods disagree on it if two put it in opposite orders, each by more than any stated margin, and it's otherwise too close to tell if one is within that margin. Signs are counted likewise. A percentage is null where the mean size is within the margin. Agreement between methods doesn't show that they're right.", "quantities": [{"quantity": "the least kick that takes it off, in eV", "methods_and_checks": ["Molecular dynamics in r²SCAN in VASP, on few k-points, with each threshold found to within 3%. Where surfaces are compared, each has one site, chosen for its few bonds to the host, and beside a foreign atom if any is. It needn't be the easiest site. A group's atoms all get the same velocity, and the threshold for a recoil of just one of them could be quite different. A sample was searched again in other functionals. Three thresholds in r²SCAN were checked against electron-beam damage. A threshold's largest part is the energy to free an atom, which was checked by 24 elements' cohesive energies, without zero-point or spin–orbit terms. In r²SCAN those are a mean of 0.36 eV (6%) off, and the differences between elements 0.51 eV (25%), of which 94% have the right sign. The three thresholds meet the marks that were set beforehand, and those differences miss theirs, of 20%. Neither check has a surface of this sort, so it's unchecked."], "members": [{"member": "O from atom 45, with 5 bonds to Ti", "r²SCAN": 9.09}, {"member": "Ti from atom 40, with 5 bonds to N and O", "r²SCAN": 7.63}, {"member": "TiO from atom 40, with 8 bonds to N, O and Ti", "r²SCAN": 10.9}, {"member": "TiO₂ from atom 40, with 11 bonds to N and Ti", "r²SCAN": 16.7}]}, {"quantity": "the frozen removal energy, in eV", "methods_and_checks": ["In VASP, on few k-points. The energy to take the kicked atoms far away with every atom frozen, theirs and the slab's, as single points on the r²SCAN structure. The slab and the free atoms are each neutral, and each the lowest that a few starting spins led to. The other methods start from r²SCAN's electronic states, and only rVV10 has long-range dispersion. Nothing relaxes, so it's more than a desorption energy. It can't be measured."], "members": [{"member": "O from atom 45, with 5 bonds to Ti", "r²SCAN": 8.21, "r²SCAN+rVV10": 8.33, "PBEsol": 8.56, "RPBE": 7.51}, {"member": "Ti from atom 40, with 5 bonds to N and O", "r²SCAN": 7.81, "r²SCAN+rVV10": 8.13, "PBEsol": 9.33, "RPBE": 7.4}, {"member": "TiO from atom 40, with 8 bonds to N, O and Ti", "r²SCAN": 11.72, "r²SCAN+rVV10": 12.13, "PBEsol": 12.55, "RPBE": 10.16}, {"member": "TiO₂ from atom 40, with 11 bonds to N and Ti", "r²SCAN": 16.5, "r²SCAN+rVV10": 17.0, "PBEsol": 17.11, "RPBE": 14.18}], "agreement": {"margin": 0.1, "all methods": {"on_each_member's_sign": {"agree": 4, "disagree": 0}, "on_each_pair's_order": {"agree": 5, "disagree": 1}}, "r²SCAN+rVV10 against r²SCAN": {"on_each_member's_sign": {"agree": 4, "disagree": 0}, "on_each_pair's_order": {"agree": 6, "disagree": 0}, "mean_difference": 0.338, "mean_absolute_difference_as_percent_of_the_mean_size": 3.1, "mean_absolute_difference_in_changes_between_members_as_percent_of_their_mean_size": 4.2}, "PBEsol against r²SCAN": {"on_each_member's_sign": {"agree": 4, "disagree": 0}, "on_each_pair's_order": {"agree": 5, "disagree": 1}, "mean_difference": 0.827, "mean_absolute_difference_as_percent_of_the_mean_size": 7.5, "mean_absolute_difference_in_changes_between_members_as_percent_of_their_mean_size": 12.6}, "RPBE against r²SCAN": {"on_each_member's_sign": {"agree": 4, "disagree": 0}, "on_each_pair's_order": {"agree": 6, "disagree": 0}, "mean_difference": -1.25, "mean_absolute_difference_as_percent_of_the_mean_size": 11.3, "mean_absolute_difference_in_changes_between_members_as_percent_of_their_mean_size": 22.3}}}]}